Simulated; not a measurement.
{"formula": "SrCaMg2Cl8", "space_group": "P2/m", "property": "spin–orbit splittings at the band edges", "method": {"name": "r²SCAN with spin–orbit coupling", "program": "dft", "known_error": "In our tests on 11 semiconductors with no atom heavier than tellurium, r²SCAN's split-off energies were typically 5% under the measured ones (in Carrier and Wei, arXiv:cond-mat/0403409), while its gaps are usually too narrow, and its spin splittings have had only one test against measurement (Sakano et al., arXiv:1205.3005)."}, "notes": ["The bands, and so the gap, were made self-consistent with spin–orbit coupling, with no atom moved.", "The crystal has an inversion, which with time reversal keeps every level twofold, so no band's spins are split.", "Coordinates of k are in the reciprocal axes of the conventional cell.", "The remaining notes are on the crystal's structure and ground state.", "The gap of a halide in r²SCAN+rVV10 is typically 25 to 35% too narrow, by our tests."], "values": {"r²SCAN_gap_without_the_coupling_eV": 5.33, "r²SCAN_gap_with_the_coupling_eV": 5.33, "valence_top_at": "zone-boundary point k = (0.5, 0, 0)", "conduction_bottom_at": "Γ", "valence_spin_splitting_meV": 0, "valence_spin_splitting_coefficient_α_eV_Å": 0, "conduction_spin_splitting_meV": 0, "conduction_spin_splitting_coefficient_α_eV_Å": 0}, "structure": {"cell": {"a": 6.057, "b": 7.896, "c": 6.327, "beta": 90.8}, "sites": [["Sr", "1a", 0, 0, 0], ["Ca", "1b", 0, 0.5, 0], ["Mg", "2l", 0.5, 0.2544, 0.5], ["Cl", "2m", 0.2822, 0, 0.6407], ["Cl", "2n", 0.2756, 0.5, 0.6528], ["Cl", "4o", 0.2609, 0.2617, 0.1783]], "relaxed_in": "r²SCAN+rVV10", "starting_structure": "a calculated one from the Alexandria database"}, "ground_state": {"method": "r²SCAN+rVV10", "program": "dft", "energy_above_hull_meV_per_atom": 61, "magnetic_order": "none"}, "notes_on_the_results": {"notes": ["Without the coupling, neither edge is a threefold level that lies clear of the other bands, so no split-off energy is given."]}, "run_times": {"this_property": ["r²SCAN single point, 2 runs (12 atoms): 4 s (36 k-points) and 9 s (120 k-points) on 4 vCPUs (AMD EPYC).", "r²SCAN single point with band energies (12 atoms, 36 k-points, bands at 99 k-points): 34 s on 16 vCPUs (Intel Xeon).", "r²SCAN single point with band energies (12 atoms, 36 k-points, bands at 21 k-points): 6 s on 4 vCPUs (AMD EPYC).", "r²SCAN+SOC single point with band energies (12 atoms, 36 k-points, with a search for the band edges over many further k-points): 12 s on 16 vCPUs (Intel Xeon).", "Together these used 14 vCPU-minutes."]}}